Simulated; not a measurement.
{"formula": "Ag2MgSiTe4", "space_group": "I-42m", "property": "point defect", "of": {"defect": "P on Si's site"}, "method": {"name": "r²SCAN+rVV10 supercell at one k-point, searched from several starting structures in PBEsol, corrected for its size, and set against HSE06's band edges", "program": "VASP 6.6.1, with our DFT code for the band edges and the permittivity, and pydefect 0.10.1 for the correction"}, "notes": ["Charges from +1 to −1 were calculated, in a supercell of 48 atoms whose images lie 11.7 Å apart. There, at one mean-value k-point, away from Γ, VASP relaxed ten defect structures with PBEsol, and then, with r²SCAN+rVV10, the best at each charge that the defect held. A relaxation stops, often at its first step in the second functional, once it is predicted to gain under 4 meV more in the first or 8 meV in the second, and that gain is counted. One that runs out of steps may have up to 50 meV left. The size correction (after Kumagai and Oba) uses a static permittivity of 9.8 to 9.9 by axis.", "Only the nearest neighbours are listed, so longer bonds may be left out.", "The remaining notes are on the crystal's structure and ground state.", "r²SCAN+rVV10 puts Cu's and Ag's filled d levels too high, so such a compound's gap is typically 0.6 to 1.1 eV too narrow, and can close.", "With spin–orbit coupling a gap in r²SCAN+rVV10 is usually too narrow, so it needn't be nearer the real one than the gap without."], "values": {"host_band_gap_eV": 1.42, "stable_charges": [1, 0, -1], "transition_levels": [{"charges": "+1/0", "above_valence_band_eV": 0.49, "below_conduction_band_eV": 0.93}, {"charges": "0/-1", "above_valence_band_eV": 0.95, "below_conduction_band_eV": 0.48}], "formation_energy_with_fermi_level_at_valence_band_top_eV": {"+1": 1.08, "0": 1.58, "-1": 2.52}, "formation_energy_with_fermi_level_in_mid_gap_eV": 1.58, "growth_for_these_energies": {"favours_the_defect": "most", "chemical_potentials_from_elements_at_0_K_eV": {"P": -0.23, "Si": -0.11}, "in_equilibrium_with": ["the phases into which the crystal would decompose, in its place", "solid MgTe from the Materials Project", "solid MgTe₂ from the Materials Project", "solid Si₂Te₃ from our own calculations", "solid SiP from the Materials Project"]}, "unpaired_electrons": {"+1": 0, "0": 1, "-1": 0}, "capture_of_a_carrier": {"charge_before": 1, "captures": "electron", "zero_phonon_line_eV": 0.93, "relaxation_energy_eV": 0.18, "mean_phonon_energy_meV": 20, "huang_rhys_factor": 8.9, "classical_barrier_to_nonradiative_capture_eV": 0.79, "emission_peak_if_radiative_eV": 0.75, "emission_width_at_300_K_eV": 0.23}}, "structure": {"cell": {"a": 6.27, "c": 12.535}, "sites": [["Ag", "4d", 0, 0.5, 0.25], ["Mg", "2a", 0, 0, 0], ["Si", "2b", 0, 0, 0.5], ["Te", "8i", 0.2297, 0.2297, 0.3799]], "relaxed_in": "r²SCAN+rVV10", "starting_structure": "a calculated one, made by putting other elements into a structure from the Materials Project or the Crystallography Open Database and relaxing it with the learned potential PET-OMat"}, "ground_state": {"method": "r²SCAN+rVV10", "program": "our DFT code", "energy_above_hull_meV_per_atom": 30, "magnetic_order": "none"}, "notes_on_the_results": {"notes": ["Aligned by the mean electrostatic potential, HSE06's valence-band top lies 0.31 eV below r²SCAN+rVV10's, and its conduction-band bottom 0.14 eV above r²SCAN+rVV10's, whose gap is 0.97 eV with the supercell's settings. These values leave out spin–orbit coupling, which narrows the ground state's gap by 0.18 eV. Unless it is said below, a deep level stays put while those edges move, so its depth changes by that edge's shift.", "At a charge of +1, it has 4 Te at 2.52 Å, where Si had 4 Te at 2.53 Å. At a charge of 0, with one unpaired electron and 76% of the atoms' spin on four Te and one P, it has 4 Te at 2.59 Å, where Si had 4 Te at 2.53 Å. At a charge of −1, it has 4 Te at 2.66 Å, where Si had 4 Te at 2.53 Å.", "These energies put the crystal 30 meV per atom above its competing phases of other formulas, which is within the functional's error, so it is taken as level with them, which narrows the chemical potentials' range or fixes them.", "At a charge of +1 the defect can capture an electron from the conduction-band bottom, which frees 0.93 eV. The atoms then move, by 2.2 amu^½ Å in mass-weighted distance, and give 0.18 eV to phonons, so the emission peaks at 0.75 eV. Of that relaxation, 0.04 eV is the correction for the cell's size, mostly for the ions' polarisation beyond it. The motion and its forces are only those within the cell. By the forces that set off that motion, the phonons' mean energy is 20 meV, and so the Huang–Rhys factor is 8.9. That makes the band 0.14 eV wide at half its height in the cold, and 0.23 eV at 300 K. The two states' parabolas cross 0.79 eV up, which is the classical barrier to capture without light. Any error in HSE06's gap passes into these energies. Stiff modes rule the phonons' mean energy, so the Huang–Rhys factor is a lower bound. In our tests in GaN, this method's emission peaks were 0.15 to 0.9 eV too low."], "on_the_method": {"known_error": "Twenty donors' levels were 0.15 eV from measured ones on average, but the seven deeper than 0.1 eV were 0.4 off and the worst 1.4; formation energies were 0.5 eV off for Schottky and Frenkel pairs, nearly all in halides, and a like calculation of neutral oxygen vacancies was 0.8 eV off."}}, "run_times": {"this_property": ["Our DFT code, r²SCAN single point, 2 runs (8 atoms): 10 s (36 k-points) and 12 s (147 k-points) on 4 vCPUs (AMD EPYC).", "Our DFT code, r²SCAN single point with band energies, 2 runs (8 atoms, 36 k-points): 12 s (bands at 17 k-points) and 16 s (bands at 39 k-points) on 4 vCPUs (AMD EPYC).", "Our DFT code, HSE06 single point with band energies (8 atoms, 75 k-points, bands at 3 k-points): 78 s on 16 vCPUs (AMD EPYC).", "Our DFT code, r²SCAN single point with band energies (8 atoms, 75 k-points, bands at 4 k-points): 12 s on 4 vCPUs (Intel Xeon Platinum 8488C).", "Our DFT code, r²SCAN DFPT Γ-point phonons, permittivity and Born charges with their ground state (8 atoms, 5×5×5 k-mesh, 7×7×7 k-mesh for the density and further k-points of its own for the field's response): 4.6 min on 4 vCPUs (Intel Xeon 6975P-C).", "pydefect, finite-size charge corrections, 11 runs: 2 to 3 s each on 4 vCPUs (AMD EPYC), summing to 28 s.", "Its runs, timed or not, include those on the perfect crystal, and any on an element, but not those behind its hull of competing phases."]}}